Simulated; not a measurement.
{"formula": "RbNaPu2Cl8", "space_group": "P2/m", "property": "effective masses", "method": {"name": "r²SCAN+rVV10 without spin–orbit coupling or phonons, as the bare bands' conductivity masses, averaged over each edge's carriers at 300 K", "program": "The DFT code and BoltzTraP2 26.3.1"}, "notes": ["A carrier's mass is the harmonic mean over directions.", "The distance to the next band is the least at one k-point, among the states within 0.1 eV of the edge.", "The moments are held in their order, which a real crystal may have lost at 300 K. Another order, even of nearly the same energy, can halve or double a heavy mass.", "Values are capped at 50 mₑ. A heavier mass is only rough, and the interpolation's noise can make it far too light.", "In reality an actinide's 5f bands are much changed by spin–orbit coupling and by correlation, which are left out, so the figures for any edge that is made of them are only a rough guide.", "Coordinates of k are in the reciprocal axes of the conventional cell.", "The remaining notes are on the crystal's structure and ground state.", "A partly filled 5f shell has several states in r²SCAN, and a calculation can end in one that is up to 0.1 eV per atom above the lowest, with another gap and another ranking of the magnetic orders.", "r²SCAN puts the filled 5f levels of plutonium too high and the empty ones too low, so the real gap may be much wider than r²SCAN's, as it was by 1.5 to 2 eV in our tests of three dioxides.", "With spin–orbit coupling a gap in r²SCAN+rVV10 is usually too narrow, so it needn't be nearer the real one than the gap without.", "r²SCAN+rVV10 can choose the wrong magnetic order, or give one to a crystal that really has none."], "caution": "Some of these results are doubtful; see the notes after them.", "values": {"electron_mass_mₑ": "over 50", "electron_masses_by_direction_mₑ": {"along b": 31, "at 2° from a": "over 50", "at 2° from the normal to the ab plane": "over 50"}, "electron_density_of_states_mass_mₑ": 18, "effective_density_of_conduction_states_at_300_K_per_cm3": 1.9e+21, "conduction_bottom_at": "zone-boundary point k = (0.5, 0, 0)", "distance_to_the_next_conduction_band_of_its_spin_eV": 0.2, "hole_mass_mₑ": "over 50", "hole_masses_by_direction_mₑ": {"at 4° from c": "over 50", "at 4° from the normal to the bc plane": "over 50", "along b": "over 50"}, "hole_density_of_states_mass_mₑ": 32, "effective_density_of_valence_states_at_300_K_per_cm3": 4.6e+21, "valence_top_at": "zone-boundary point k = (0, 0.5, 0)", "distance_to_the_next_valence_band_of_its_spin_eV": 0.09}, "structure": {"cell": {"a": 6.735, "b": 8.694, "c": 6.301, "beta": 94.29}, "sites": [["Rb", "1a", 0, 0, 0], ["Na", "1b", 0, 0.5, 0], ["Pu", "2l", 0.5, 0.2571, 0.5], ["Cl", "2m", 0.2767, 0, 0.6049], ["Cl", "2n", 0.274, 0.5, 0.636], ["Cl", "4o", 0.2699, 0.2782, 0.14]], "relaxed_in": "r²SCAN+rVV10", "starting_structure": "a calculated one from the Alexandria database"}, "ground_state": {"method": "r²SCAN+rVV10", "program": "dft", "energy_above_hull_meV_per_atom": 92, "magnetic_order": "antiferromagnetic"}, "notes_on_the_results": {"notes": ["Electrons, whose edge lies at the zone-boundary point k = (0.5, 0, 0): 30.7 mₑ along b, 77 at 2° from a and 470 at 2° from the normal to the ab plane, with a harmonic mean of 63. Their density-of-states mass, with all bands and valleys, is 18.1 mₑ. At the edge's own wavevector, the next band of its spin lies 0.23 eV higher. Among the states within 0.1 eV of the edge, that vertical distance falls to about 0.20 eV.", "The valence band comes within 0.02 eV of its top at the zone-boundary point k = (0.5, 0, 0) too.", "Holes, whose edge lies at the zone-boundary point k = (0, 0.5, 0): 1800 mₑ at 4° from c, 2300 at 4° from the normal to the bc plane and 31000 along b, with a harmonic mean of 2900. Their band comes within 0.02 eV of that edge at the zone-boundary point k = (0.5, 0, 0), where the gap counts as direct. Their density-of-states mass, with all bands and valleys, is 32.2 mₑ. At the edge's own wavevector, the next band of its spin lies 0.11 eV lower. Among the states within 0.1 eV of the edge, that vertical distance falls to about 0.09 eV.", "The gap of these bands, 1.09 eV, is well under HSE06's, 3.64, so their edges may be other states than the real ones, or have other shapes.", "The remaining notes are on the crystal's structure and ground state.", "The ground state's moments on plutonium are the spins alone, without the orbital moments that spin–orbit coupling brings. The real moments on plutonium, and their order, may be quite different, or they may vanish."], "on_the_method": {"known_error": "We have no test on magnets or on bands as narrow as its electrons' and holes', whose masses depend strongly on the functional, and whose real carriers often hop as small polarons."}}, "run_times": {"this_property": ["r²SCAN+rVV10 single point with band energies, 4 runs (12 atoms, 108 k-points, spin-polarised): from 44 s (bands at 48 k-points) to 3.7 min (bands at 320 k-points) on 16 vCPUs, summing to 9.3 min.", "BoltzTraP2, band interpolation and Boltzmann transport (12 atoms, 12 bands, 48 irreducible k-points): 6 s on 4 vCPUs (AMD EPYC).", "Together these used 2.5 vCPU-hours."]}}